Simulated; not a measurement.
{"material": "amorphous Ta₀.₇Y₀.₃O₂.₂ on 4H-SiC", "family": "amorphous insulators on GaN and silicon carbide", "design": {"channel": "4H-SiC", "host": "Ta", "guest": "Y", "share": 0.3, "nitrogen": 0}, "what": "one periodic stack of amorphous Ta₀.₇Y₀.₃O₂.₂ and 4H-SiC(0001), with two interfaces", "formula": "Ta21Y9C120H24O78Si120", "method": "Quenched from the melt with the learned potential PET-MAD, and partly relaxed in r²SCAN with the channel's inner planes held. The barriers use this stack's line-up, HSE06 edges for the channel, and dielectric-dependent PBE0 edges for the vibrating glass. The channel is two mirrored halves, whose backs are capped with hydrogen and face each other across a gap.", "check_against_measurements": {"summary": "Barriers for holes were compared with 18 photoemission values from three groups, mostly of simple oxides on GaN. A change of insulator within one group's values was 0.63 eV off, against 1.03 eV for predicting no change, but among the metal oxides alone it was hardly better than predicting no change. Barriers for electrons failed the same check (1.6 eV off, no better than no change), and oxynitrides, the interface's own dipole and the other properties are unchecked.", "properties": {"barrier for holes": {"bar": "missed, with an error in a change of 0.63 eV, where 0.5 was allowed and predicting no change gives 1.03", "least_change_taken_as_resolved": "0.65 eV"}}, "failed": {"barrier for electrons": "an error in a change of 1.63 eV, against a bar of 0.50 and 1.60 for predicting no change"}}, "known_limit": "Against 12 measured cases on GaN and SiC, ten of this method's conduction edges were within about 0.8 eV, as often high as low. MgO's was about 3 eV too low, and that of an oxide of Al and Ti 1.5 eV too high. So a change in the barrier for electrons between insulators was no better than predicting none.", "caveats": ["By our own rule, a cell is partly crystallised if its cations' strongest Bragg peak is over half a perfect crystal's. Glassy ones have 0.15 to 0.4 of it, and some lie between.", "The hybrid's gaps of these glasses can miss those of real films by about 2 eV either way. Silica's is 9.9 eV against a measured 8.9 (Afanas'ev and Stesmans, 2000), and MgO's barriers on GaN are 2.3 eV for holes and 0.1 for electrons, against a measured 1.2 and 2.8 (Supardan and colleagues, 2019)."], "quench_ps": 13.8, "partly_crystallised": false, "strongest_bragg_peak_of_the_cations": 0.274, "barriers_ev": {"electrons": 0.124, "holes": 2.595}, "r2scan_gap_at_one_k_point_ev": 2.096, "largest_force_left_ev_angstrom": 0.124, "structure_from_learned_potential": {"lattice_angstrom": [[9.228, 5.328, 0.0], [-9.228, 5.328, 0.0], [0.0, 0.0, 45.574]], "sites_fractional": [["Si", 0.9974, 0.497, 0.5994], ["Si", 0.1678, 0.8308, 0.6013], ["Si", 0.9993, 0.0009, 0.599], ["Si", 0.1632, 0.3319, 0.6], ["Si", 0.3311, 0.6644, 0.6017], ["Si", 0.329, 0.1644, 0.6024], ["Si", 0.4959, 0.4992, 0.6034], ["Si", 0.667, 0.8344, 0.6009], ["Si", 0.4987, 0.9973, 0.6012], ["Si", 0.6674, 0.3361, 0.6023], ["Si", 0.8333, 0.6717, 0.603], ["Si", 0.8318, 0.1654, 0.5991], ["C", 0.1657, 0.6645, 0.5872], ["C", 0.333, 0.9997, 0.5881], ["C", 0.1669, 0.1662, 0.5868], ["C", 0.3328, 0.5001, 0.5876], ["C", 0.4987, 0.8315, 0.5875], ["C", 0.498, 0.3323, 0.5893], ["C", 0.665, 0.666, 0.5886], ["C", 0.8317, 0.9995, 0.5861], ["C", 0.6639, 0.1671, 0.5877], ["C", 0.8316, 0.5034, 0.588], ["C", 0.0009, 0.8324, 0.5878], ["C", 0.9967, 0.331, 0.5858], ["Si", 0.1667, 0.6663, 0.546], ["Si", 0.3333, 0.0002, 0.5464], ["Si", 0.1673, 0.1667, 0.5458], ["Si", 0.3338, 0.5005, 0.5464], ["Si", 0.4996, 0.8326, 0.5461], ["Si", 0.4995, 0.3331, 0.547], ["Si", 0.6661, 0.6662, 0.5467], ["Si", 0.8329, 0.9999, 0.5454], ["Si", 0.6658, 0.1669, 0.5461], ["Si", 0.8326, 0.501, 0.5464], ["Si", 1.0, 0.8324, 0.5462], ["Si", 0.9995, 0.3329, 0.5453], ["C", 0.1667, 0.5, 0.5324], ["C", 0.3333, 0.8333, 0.5324], ["C", 0.1667, 1.0, 0.5324], ["C", 0.3333, 0.3333, 0.5324], ["C", 0.5, 0.6667, 0.5324], ["C", 0.5, 0.1667, 0.5324], ["C", 0.6667, 0.5, 0.5324], ["C", 0.8333, 0.8333, 0.5324], ["C", 0.6667, 1.0, 0.5324], ["C", 0.8333, 0.3333, 0.5324], ["C", 0.0, 0.6667, 0.5324], ["C", 0.0, 0.1667, 0.5324], ["Si", 0.1667, 0.5, 0.4908], ["Si", 0.3333, 0.8333, 0.4908], ["Si", 0.1667, 1.0, 0.4908], ["Si", 0.3333, 0.3333, 0.4908], ["Si", 0.5, 0.6667, 0.4908], ["Si", 0.5, 0.1667, 0.4908], ["Si", 0.6667, 0.5, 0.4908], ["Si", 0.8333, 0.8333, 0.4908], ["Si", 0.6667, 1.0, 0.4908], ["Si", 0.8333, 0.3333, 0.4908], ["Si", 0.0, 0.6667, 0.4908], ["Si", 0.0, 0.1667, 0.4908], ["C", 0.1667, 0.6667, 0.477], ["C", 0.3333, 0.0, 0.477], ["C", 0.1667, 0.1667, 0.477], ["C", 0.3333, 0.5, 0.477], ["C", 0.5, 0.8333, 0.477], ["C", 0.5, 0.3333, 0.477], ["C", 0.6667, 0.6667, 0.477], ["C", 0.8333, 0.0, 0.477], ["C", 0.6667, 0.1667, 0.477], ["C", 0.8333, 0.5, 0.477], ["C", 0.0, 0.8333, 0.477], ["C", 0.0, 0.3333, 0.477], ["Si", 0.1667, 0.6667, 0.4356], ["Si", 0.3333, 0.0, 0.4356], ["Si", 0.1667, 0.1667, 0.4356], ["Si", 0.3333, 0.5, 0.4356], ["Si", 0.5, 0.8333, 0.4356], ["Si", 0.5, 0.3333, 0.4356], ["Si", 0.6667, 0.6667, 0.4356], ["Si", 0.8333, 0.0, 0.4356], ["Si", 0.6667, 0.1667, 0.4356], ["Si", 0.8333, 0.5, 0.4356], ["Si", 0.0, 0.8333, 0.4356], ["Si", 0.0, 0.3333, 0.4356], ["C", 1.0, 0.5, 0.4219], ["C", 0.1667, 0.8333, 0.4219], ["C", 0.0, 0.0, 0.4219], ["C", 0.1667, 0.3333, 0.4219], ["C", 0.3333, 0.6667, 0.4219], ["C", 0.3333, 0.1667, 0.4219], ["C", 0.5, 0.5, 0.4219], ["C", 0.6667, 0.8333, 0.4219], ["C", 0.5, 1.0, 0.4219], ["C", 0.6667, 0.3333, 0.4219], ["C", 0.8333, 0.6667, 0.4219], ["C", 0.8333, 0.1667, 0.4219], ["Si", 1.0, 0.5, 0.3803], ["Si", 0.1667, 0.8333, 0.3803], ["Si", 0.0, 0.0, 0.3803], ["Si", 0.1667, 0.3333, 0.3803], ["Si", 0.3333, 0.6667, 0.3803], ["Si", 0.3333, 0.1667, 0.3803], ["Si", 0.5, 0.5, 0.3803], ["Si", 0.6667, 0.8333, 0.3803], ["Si", 0.5, 1.0, 0.3803], ["Si", 0.6667, 0.3333, 0.3803], ["Si", 0.8333, 0.6667, 0.3803], ["Si", 0.8333, 0.1667, 0.3803], ["C", 0.1667, 0.6667, 0.3665], ["C", 0.3333, 0.0, 0.3665], ["C", 0.1667, 0.1667, 0.3665], ["C", 0.3333, 0.5, 0.3665], ["C", 0.5, 0.8333, 0.3665], ["C", 0.5, 0.3333, 0.3665], ["C", 0.6667, 0.6667, 0.3665], ["C", 0.8333, 0.0, 0.3665], ["C", 0.6667, 0.1667, 0.3665], ["C", 0.8333, 0.5, 0.3665], ["C", 0.0, 0.8333, 0.3665], ["C", 0.0, 0.3333, 0.3665], ["H", 0.1667, 0.6667, 0.343], ["H", 0.3333, 0.0, 0.343], ["H", 0.1667, 0.1667, 0.343], ["H", 0.3333, 0.5, 0.343], ["H", 0.5, 0.8333, 0.343], ["H", 0.5, 0.3333, 0.343], ["H", 0.6667, 0.6667, 0.343], ["H", 0.8333, 0.0, 0.343], ["H", 0.6667, 0.1667, 0.343], ["H", 0.8333, 0.5, 0.343], ["H", 0.0, 0.8333, 0.343], ["H", 0.0, 0.3333, 0.343], ["Si", 0.0021, 0.5026, 0.0008], ["Si", 0.1682, 0.8344, 0.0], ["Si", 0.0028, 0.0043, 0.0003], ["Si", 0.1703, 0.3378, 0.0003], ["Si", 0.3376, 0.6711, 0.9985], ["Si", 0.3344, 0.1682, 0.999], ["Si", 0.5026, 0.5019, 0.0005], ["Si", 0.6697, 0.8337, 0.0], ["Si", 0.5053, 0.0021, 0.9986], ["Si", 0.6671, 0.3383, 0.9991], ["Si", 0.8347, 0.6683, 0.0008], ["Si", 0.839, 0.1678, 0.9994], ["C", 0.1697, 0.6686, 0.0137], ["C", 0.3365, 0.0009, 0.0127], ["C", 0.1689, 0.1701, 0.0137], ["C", 0.3359, 0.5033, 0.0132], ["C", 0.503, 0.8358, 0.0134], ["C", 0.5008, 0.3343, 0.014], ["C", 0.6689, 0.6677, 0.0143], ["C", 0.8358, 0.0019, 0.0141], ["C", 0.6713, 0.171, 0.0121], ["C", 0.8345, 0.5014, 0.014], ["C", 0.0018, 0.8365, 0.0134], ["C", 0.0023, 0.3353, 0.0135], ["Si", 0.1676, 0.6673, 0.0551], ["Si", 0.3341, 1.0, 0.0546], ["Si", 0.1672, 0.1674, 0.0551], ["Si", 0.3337, 0.5006, 0.0549], ["Si", 0.5001, 0.8338, 0.0548], ["Si", 0.5001, 0.3333, 0.0551], ["Si", 0.667, 0.6668, 0.0554], ["Si", 0.8337, 0.0004, 0.0553], ["Si", 0.6675, 0.1674, 0.0545], ["Si", 0.8331, 0.4999, 0.0553], ["Si", 0.0002, 0.834, 0.0552], ["Si", 0.0002, 0.3334, 0.0552], ["C", 0.1667, 0.5, 0.0689], ["C", 0.3333, 0.8333, 0.0689], ["C", 0.1667, 1.0, 0.0689], ["C", 0.3333, 0.3333, 0.0689], ["C", 0.5, 0.6667, 0.0689], ["C", 0.5, 0.1667, 0.0689], ["C", 0.6667, 0.5, 0.0689], ["C", 0.8333, 0.8333, 0.0689], ["C", 0.6667, 1.0, 0.0689], ["C", 0.8333, 0.3333, 0.0689], ["C", 0.0, 0.6667, 0.0689], ["C", 0.0, 0.1667, 0.0689], ["Si", 0.1667, 0.5, 0.1105], ["Si", 0.3333, 0.8333, 0.1105], ["Si", 0.1667, 1.0, 0.1105], ["Si", 0.3333, 0.3333, 0.1105], ["Si", 0.5, 0.6667, 0.1105], ["Si", 0.5, 0.1667, 0.1105], ["Si", 0.6667, 0.5, 0.1105], ["Si", 0.8333, 0.8333, 0.1105], ["Si", 0.6667, 1.0, 0.1105], ["Si", 0.8333, 0.3333, 0.1105], ["Si", 0.0, 0.6667, 0.1105], ["Si", 0.0, 0.1667, 0.1105], ["C", 0.1667, 0.6667, 0.1243], ["C", 0.3333, 0.0, 0.1243], ["C", 0.1667, 0.1667, 0.1243], ["C", 0.3333, 0.5, 0.1243], ["C", 0.5, 0.8333, 0.1243], ["C", 0.5, 0.3333, 0.1243], ["C", 0.6667, 0.6667, 0.1243], ["C", 0.8333, 0.0, 0.1243], ["C", 0.6667, 0.1667, 0.1243], ["C", 0.8333, 0.5, 0.1243], ["C", 0.0, 0.8333, 0.1243], ["C", 0.0, 0.3333, 0.1243], ["Si", 0.1667, 0.6667, 0.1658], ["Si", 0.3333, 0.0, 0.1658], ["Si", 0.1667, 0.1667, 0.1658], ["Si", 0.3333, 0.5, 0.1658], ["Si", 0.5, 0.8333, 0.1658], ["Si", 0.5, 0.3333, 0.1658], ["Si", 0.6667, 0.6667, 0.1658], ["Si", 0.8333, 0.0, 0.1658], ["Si", 0.6667, 0.1667, 0.1658], ["Si", 0.8333, 0.5, 0.1658], ["Si", 0.0, 0.8333, 0.1658], ["Si", 0.0, 0.3333, 0.1658], ["C", 1.0, 0.5, 0.1794], ["C", 0.1667, 0.8333, 0.1794], ["C", 0.0, 0.0, 0.1794], ["C", 0.1667, 0.3333, 0.1794], ["C", 0.3333, 0.6667, 0.1794], ["C", 0.3333, 0.1667, 0.1794], ["C", 0.5, 0.5, 0.1794], ["C", 0.6667, 0.8333, 0.1794], ["C", 0.5, 1.0, 0.1794], ["C", 0.6667, 0.3333, 0.1794], ["C", 0.8333, 0.6667, 0.1794], ["C", 0.8333, 0.1667, 0.1794], ["Si", 1.0, 0.5, 0.221], ["Si", 0.1667, 0.8333, 0.221], ["Si", 0.0, 0.0, 0.221], ["Si", 0.1667, 0.3333, 0.221], ["Si", 0.3333, 0.6667, 0.221], ["Si", 0.3333, 0.1667, 0.221], ["Si", 0.5, 0.5, 0.221], ["Si", 0.6667, 0.8333, 0.221], ["Si", 0.5, 1.0, 0.221], ["Si", 0.6667, 0.3333, 0.221], ["Si", 0.8333, 0.6667, 0.221], ["Si", 0.8333, 0.1667, 0.221], ["C", 0.1667, 0.6667, 0.2348], ["C", 0.3333, 0.0, 0.2348], ["C", 0.1667, 0.1667, 0.2348], ["C", 0.3333, 0.5, 0.2348], ["C", 0.5, 0.8333, 0.2348], ["C", 0.5, 0.3333, 0.2348], ["C", 0.6667, 0.6667, 0.2348], ["C", 0.8333, 0.0, 0.2348], ["C", 0.6667, 0.1667, 0.2348], ["C", 0.8333, 0.5, 0.2348], ["C", 0.0, 0.8333, 0.2348], ["C", 0.0, 0.3333, 0.2348], ["H", 0.1667, 0.6667, 0.2583], ["H", 0.3333, 0.0, 0.2583], ["H", 0.1667, 0.1667, 0.2583], ["H", 0.3333, 0.5, 0.2583], ["H", 0.5, 0.8333, 0.2583], ["H", 0.5, 0.3333, 0.2583], ["H", 0.6667, 0.6667, 0.2583], ["H", 0.8333, 0.0, 0.2583], ["H", 0.6667, 0.1667, 0.2583], ["H", 0.8333, 0.5, 0.2583], ["H", 0.0, 0.8333, 0.2583], ["H", 0.0, 0.3333, 0.2583], ["O", 0.1681, 0.941, 0.7863], ["O", 0.0018, 0.5128, 0.9647], ["Y", 0.1646, 0.7692, 0.8142], ["Y", 0.4818, 0.1605, 0.9332], ["Ta", 0.4832, 0.3011, 0.7364], ["Ta", 0.0315, 0.1758, 0.9388], ["O", 0.4077, 0.4085, 0.7554], ["Ta", 0.5764, 0.8226, 0.7839], ["O", 0.102, 0.611, 0.7795], ["O", 0.2615, 0.4833, 0.7969], ["O", 0.931, 0.389, 0.7437], ["Ta", 0.7391, 0.6155, 0.8192], ["O", 0.3318, 0.9855, 0.9051], ["O", 0.2623, 0.3793, 0.851], ["O", 0.1132, 0.6228, 0.9111], ["O", 0.8163, 0.1619, 0.6354], ["O", 0.686, 0.904, 0.8786], ["O", 0.1737, 0.5966, 0.8431], ["O", 0.3263, 0.9727, 0.6874], ["O", 0.0097, 0.0244, 0.9639], ["Y", 0.6992, 0.2564, 0.7996], ["O", 0.333, 0.1662, 0.9639], ["O", 0.9574, 0.1517, 0.854], ["O", 0.8428, 0.4748, 0.6874], ["O", 0.5262, 0.3643, 0.9116], ["O", 0.4188, 0.7465, 0.7553], ["O", 0.008, 0.3704, 0.6861], ["O", 0.5458, 0.6092, 0.8356], ["O", 0.4331, 0.7693, 0.8142], ["O", 0.3146, 0.1518, 0.6387], ["Ta", 0.1149, 0.0305, 0.7593], ["O", 0.3252, 0.6673, 0.6379], ["O", 0.6526, 0.4832, 0.7262], ["Ta", 0.6489, 0.5082, 0.9359], ["O", 0.8362, 0.6576, 0.9644], ["O", 0.8323, 0.6908, 0.6395], ["Ta", 0.1354, 0.2226, 0.8733], ["O", 0.6335, 0.1202, 0.9021], ["O", 0.4921, 0.4972, 0.6392], ["O", 0.2179, 0.2589, 0.6877], ["O", 0.8266, 0.5362, 0.9165], ["O", 0.927, 0.3035, 0.7981], ["O", 0.1225, 0.1011, 0.9097], ["Ta", 0.6602, 0.9863, 0.6657], ["O", 0.6814, 0.854, 0.6368], ["Y", 0.2721, 0.5618, 0.9229], ["O", 0.6861, 0.3489, 0.6386], ["O", 0.8816, 0.121, 0.9095], ["O", 0.5237, 0.0127, 0.9625], ["O", 0.7397, 0.8269, 0.8049], ["O", 0.1858, 0.8268, 0.637], ["O", 0.7029, 0.1174, 0.836], ["O", 0.1985, 0.4877, 0.7357], ["O", 0.4953, 0.8468, 0.6846], ["O", 0.1888, 0.6545, 0.6906], ["Ta", 0.3308, 0.5742, 0.8358], ["O", 0.1607, 0.3383, 0.9634], ["O", 0.7878, 0.6284, 0.7776], ["Y", 0.2464, 0.4641, 0.6703], ["O", 0.965, 0.662, 0.7289], ["O", 0.1951, 0.0967, 0.8581], ["Ta", 0.0064, 0.6629, 0.94], ["O", 0.2744, 0.1279, 0.7329], ["Y", 0.9538, 0.5985, 0.873], ["Ta", 0.3134, 0.8192, 0.6668], ["O", 0.9285, 0.6429, 0.8247], ["Ta", 0.6195, 0.7105, 0.8755], ["Ta", 0.8471, 0.3299, 0.6619], ["O", 0.7779, 0.681, 0.8618], ["O", 0.4986, 0.9794, 0.6374], ["Ta", 0.7993, 0.6852, 0.7388], ["O", 0.4478, 0.5628, 0.7], ["O", 0.5145, 0.5072, 0.9647], ["Ta", 0.1652, 0.9524, 0.8892], ["O", 0.1421, 0.8235, 0.8591], ["O", 0.6507, 0.4177, 0.8185], ["O", 0.9868, 0.9923, 0.6342], ["O", 0.1449, 0.3403, 0.9073], ["O", 0.8195, 0.9834, 0.6838], ["O", 0.1463, 0.8166, 0.9642], ["O", 0.6578, 0.3512, 0.9628], ["Y", 0.8753, 0.0757, 0.8093], ["O", 0.0744, 0.9529, 0.685], ["Y", 0.6711, 0.9739, 0.9337], ["Ta", 0.0884, 0.4389, 0.775], ["O", 0.0648, 0.1504, 0.7789], ["Ta", 0.4105, 0.5753, 0.7385], ["Y", 0.639, 0.4976, 0.6732], ["O", 0.5587, 0.2252, 0.7616], ["Ta", 0.7802, 0.1658, 0.8747], ["O", 0.9368, 0.8938, 0.7433], ["O", 0.4077, 0.6374, 0.8792], ["O", 0.8663, 0.3602, 0.8708], ["O", 0.6222, 0.7081, 0.7518], ["O", 0.7753, 0.7149, 0.6948], ["O", 0.3396, 0.6723, 0.9629], ["Ta", 0.0074, 0.5229, 0.7136], ["O", 0.674, 0.0204, 0.7804], ["O", 0.9829, 0.4736, 0.6347], ["O", 0.6982, 0.1633, 0.6829], ["O", 0.8568, 0.1609, 0.9628], ["Ta", 0.2725, 0.1276, 0.6795], ["O", 0.0085, 0.8033, 0.9101], ["O", 0.6319, 0.6603, 0.9142], ["Ta", 0.8955, 0.8717, 0.6674], ["O", 0.1539, 0.329, 0.6345], ["O", 0.4755, 0.2681, 0.6938], ["O", 0.677, 0.8354, 0.9649]]}, "structure_after_r2scan": {"lattice_angstrom": [[9.228, 5.328, 0.0], [-9.228, 5.328, 0.0], [0.0, 0.0, 45.574]], "sites_fractional": [["Si", 0.9973, 0.4965, 0.5996], ["Si", 0.1667, 0.8303, 0.6013], ["Si", 0.9989, 0.0006, 0.5991], ["Si", 0.1627, 0.3309, 0.6], ["Si", 0.3305, 0.6642, 0.6018], ["Si", 0.3284, 0.1638, 0.6022], ["Si", 0.4954, 0.4985, 0.6035], ["Si", 0.6668, 0.834, 0.6011], ["Si", 0.4978, 0.9966, 0.6012], ["Si", 0.667, 0.3354, 0.6023], ["Si", 0.8326, 0.6708, 0.603], ["Si", 0.8314, 0.1648, 0.5991], ["C", 0.1649, 0.6642, 0.5874], ["C", 0.3325, 0.9993, 0.5882], ["C", 0.1662, 0.1656, 0.5869], ["C", 0.3322, 0.4996, 0.5878], ["C", 0.4985, 0.8313, 0.5878], ["C", 0.4977, 0.3318, 0.5895], ["C", 0.6644, 0.6655, 0.5887], ["C", 0.8315, 0.9992, 0.5864], ["C", 0.6634, 0.1664, 0.588], ["C", 0.8316, 0.5028, 0.5882], ["C", 0.0003, 0.8323, 0.588], ["C", 0.9964, 0.3306, 0.5859], ["Si", 0.1664, 0.6661, 0.546], ["Si", 0.3333, 0.0001, 0.5464], ["Si", 0.167, 0.1665, 0.5458], ["Si", 0.3337, 0.5004, 0.5464], ["Si", 0.4997, 0.8325, 0.5462], ["Si", 0.4995, 0.333, 0.5469], ["Si", 0.6659, 0.6661, 0.5467], ["Si", 0.8328, 0.9999, 0.5455], ["Si", 0.6656, 0.1667, 0.5462], ["Si", 0.8326, 0.5009, 0.5464], ["Si", 1.0, 0.8324, 0.5462], ["Si", 0.9993, 0.3327, 0.5454], ["C", 0.1667, 0.5, 0.5324], ["C", 0.3333, 0.8333, 0.5324], ["C", 0.1667, 1.0, 0.5324], ["C", 0.3333, 0.3333, 0.5324], ["C", 0.5, 0.6667, 0.5324], ["C", 0.5, 0.1667, 0.5324], ["C", 0.6667, 0.5, 0.5324], ["C", 0.8333, 0.8333, 0.5324], ["C", 0.6667, 1.0, 0.5324], ["C", 0.8333, 0.3333, 0.5324], ["C", 0.0, 0.6667, 0.5324], ["C", 0.0, 0.1667, 0.5324], ["Si", 0.1667, 0.5, 0.4908], ["Si", 0.3333, 0.8333, 0.4908], ["Si", 0.1667, 1.0, 0.4908], ["Si", 0.3333, 0.3333, 0.4908], ["Si", 0.5, 0.6667, 0.4908], ["Si", 0.5, 0.1667, 0.4908], ["Si", 0.6667, 0.5, 0.4908], ["Si", 0.8333, 0.8333, 0.4908], ["Si", 0.6667, 1.0, 0.4908], ["Si", 0.8333, 0.3333, 0.4908], ["Si", 0.0, 0.6667, 0.4908], ["Si", 0.0, 0.1667, 0.4908], ["C", 0.1667, 0.6667, 0.477], ["C", 0.3333, 0.0, 0.477], ["C", 0.1667, 0.1667, 0.477], ["C", 0.3333, 0.5, 0.477], ["C", 0.5, 0.8333, 0.477], ["C", 0.5, 0.3333, 0.477], ["C", 0.6667, 0.6667, 0.477], ["C", 0.8333, 0.0, 0.477], ["C", 0.6667, 0.1667, 0.477], ["C", 0.8333, 0.5, 0.477], ["C", 0.0, 0.8333, 0.477], ["C", 0.0, 0.3333, 0.477], ["Si", 0.1667, 0.6667, 0.4356], ["Si", 0.3333, 0.0, 0.4356], ["Si", 0.1667, 0.1667, 0.4356], ["Si", 0.3333, 0.5, 0.4356], ["Si", 0.5, 0.8333, 0.4356], ["Si", 0.5, 0.3333, 0.4356], ["Si", 0.6667, 0.6667, 0.4356], ["Si", 0.8333, 0.0, 0.4356], ["Si", 0.6667, 0.1667, 0.4356], ["Si", 0.8333, 0.5, 0.4356], ["Si", 0.0, 0.8333, 0.4356], ["Si", 0.0, 0.3333, 0.4356], ["C", 1.0, 0.5, 0.4219], ["C", 0.1667, 0.8333, 0.4219], ["C", 0.0, 0.0, 0.4219], ["C", 0.1667, 0.3333, 0.4219], ["C", 0.3333, 0.6667, 0.4219], ["C", 0.3333, 0.1667, 0.4219], ["C", 0.5, 0.5, 0.4219], ["C", 0.6667, 0.8333, 0.4219], ["C", 0.5, 1.0, 0.4219], ["C", 0.6667, 0.3333, 0.4219], ["C", 0.8333, 0.6667, 0.4219], ["C", 0.8333, 0.1667, 0.4219], ["Si", 1.0, 0.5, 0.3803], ["Si", 0.1667, 0.8333, 0.3803], ["Si", 0.0, 0.0, 0.3803], ["Si", 0.1667, 0.3333, 0.3803], ["Si", 0.3333, 0.6667, 0.3803], ["Si", 0.3333, 0.1667, 0.3803], ["Si", 0.5, 0.5, 0.3803], ["Si", 0.6667, 0.8333, 0.3803], ["Si", 0.5, 1.0, 0.3803], ["Si", 0.6667, 0.3333, 0.3803], ["Si", 0.8333, 0.6667, 0.3803], ["Si", 0.8333, 0.1667, 0.3803], ["C", 0.1667, 0.6667, 0.3665], ["C", 0.3333, 0.0, 0.3665], ["C", 0.1667, 0.1667, 0.3665], ["C", 0.3333, 0.5, 0.3665], ["C", 0.5, 0.8333, 0.3665], ["C", 0.5, 0.3333, 0.3665], ["C", 0.6667, 0.6667, 0.3665], ["C", 0.8333, 0.0, 0.3665], ["C", 0.6667, 0.1667, 0.3665], ["C", 0.8333, 0.5, 0.3665], ["C", 0.0, 0.8333, 0.3665], ["C", 0.0, 0.3333, 0.3665], ["H", 0.1667, 0.6667, 0.343], ["H", 0.3333, 0.0, 0.343], ["H", 0.1667, 0.1667, 0.343], ["H", 0.3333, 0.5, 0.343], ["H", 0.5, 0.8333, 0.343], ["H", 0.5, 0.3333, 0.343], ["H", 0.6667, 0.6667, 0.343], ["H", 0.8333, 0.0, 0.343], ["H", 0.6667, 0.1667, 0.343], ["H", 0.8333, 0.5, 0.343], ["H", 0.0, 0.8333, 0.343], ["H", 0.0, 0.3333, 0.343], ["Si", 0.0009, 0.5011, 0.0012], ["Si", 0.1668, 0.8326, 0.0004], ["Si", 0.002, 0.003, 0.0008], ["Si", 0.1692, 0.336, 0.001], ["Si", 0.3362, 0.669, 0.9987], ["Si", 0.3336, 0.1668, 0.9994], ["Si", 0.502, 0.5007, 0.0007], ["Si", 0.669, 0.8324, 0.0004], ["Si", 0.5044, 0.0002, 0.999], ["Si", 0.6663, 0.3368, 0.9995], ["Si", 0.8336, 0.6669, 0.001], ["Si", 0.8381, 0.1665, 0.9999], ["C", 0.1689, 0.6673, 0.0139], ["C", 0.3355, 0.9994, 0.0128], ["C", 0.1684, 0.1687, 0.014], ["C", 0.3354, 0.502, 0.0133], ["C", 0.5019, 0.8341, 0.0134], ["C", 0.5, 0.3332, 0.0141], ["C", 0.6682, 0.6666, 0.0144], ["C", 0.835, 0.0004, 0.0143], ["C", 0.6705, 0.1698, 0.0123], ["C", 0.8336, 0.5002, 0.0142], ["C", 0.0009, 0.8353, 0.0135], ["C", 0.0015, 0.3345, 0.0138], ["Si", 0.1675, 0.667, 0.0551], ["Si", 0.3339, 0.9995, 0.0547], ["Si", 0.1671, 0.1671, 0.0553], ["Si", 0.3337, 0.5004, 0.055], ["Si", 0.4998, 0.8334, 0.0548], ["Si", 0.4999, 0.3331, 0.0551], ["Si", 0.6669, 0.6665, 0.0554], ["Si", 0.8335, 0.0, 0.0554], ["Si", 0.6674, 0.1673, 0.0546], ["Si", 0.8328, 0.4996, 0.0554], ["Si", 0.9999, 0.8338, 0.0552], ["Si", 0.9999, 0.3333, 0.0553], ["C", 0.1667, 0.5, 0.0689], ["C", 0.3333, 0.8333, 0.0689], ["C", 0.1667, 1.0, 0.0689], ["C", 0.3333, 0.3333, 0.0689], ["C", 0.5, 0.6667, 0.0689], ["C", 0.5, 0.1667, 0.0689], ["C", 0.6667, 0.5, 0.0689], ["C", 0.8333, 0.8333, 0.0689], ["C", 0.6667, 1.0, 0.0689], ["C", 0.8333, 0.3333, 0.0689], ["C", 0.0, 0.6667, 0.0689], ["C", 0.0, 0.1667, 0.0689], ["Si", 0.1667, 0.5, 0.1105], ["Si", 0.3333, 0.8333, 0.1105], ["Si", 0.1667, 1.0, 0.1105], ["Si", 0.3333, 0.3333, 0.1105], ["Si", 0.5, 0.6667, 0.1105], ["Si", 0.5, 0.1667, 0.1105], ["Si", 0.6667, 0.5, 0.1105], ["Si", 0.8333, 0.8333, 0.1105], ["Si", 0.6667, 1.0, 0.1105], ["Si", 0.8333, 0.3333, 0.1105], ["Si", 0.0, 0.6667, 0.1105], ["Si", 0.0, 0.1667, 0.1105], ["C", 0.1667, 0.6667, 0.1243], ["C", 0.3333, 0.0, 0.1243], ["C", 0.1667, 0.1667, 0.1243], ["C", 0.3333, 0.5, 0.1243], ["C", 0.5, 0.8333, 0.1243], ["C", 0.5, 0.3333, 0.1243], ["C", 0.6667, 0.6667, 0.1243], ["C", 0.8333, 0.0, 0.1243], ["C", 0.6667, 0.1667, 0.1243], ["C", 0.8333, 0.5, 0.1243], ["C", 0.0, 0.8333, 0.1243], ["C", 0.0, 0.3333, 0.1243], ["Si", 0.1667, 0.6667, 0.1658], ["Si", 0.3333, 0.0, 0.1658], ["Si", 0.1667, 0.1667, 0.1658], ["Si", 0.3333, 0.5, 0.1658], ["Si", 0.5, 0.8333, 0.1658], ["Si", 0.5, 0.3333, 0.1658], ["Si", 0.6667, 0.6667, 0.1658], ["Si", 0.8333, 0.0, 0.1658], ["Si", 0.6667, 0.1667, 0.1658], ["Si", 0.8333, 0.5, 0.1658], ["Si", 0.0, 0.8333, 0.1658], ["Si", 0.0, 0.3333, 0.1658], ["C", 1.0, 0.5, 0.1794], ["C", 0.1667, 0.8333, 0.1794], ["C", 0.0, 0.0, 0.1794], ["C", 0.1667, 0.3333, 0.1794], ["C", 0.3333, 0.6667, 0.1794], ["C", 0.3333, 0.1667, 0.1794], ["C", 0.5, 0.5, 0.1794], ["C", 0.6667, 0.8333, 0.1794], ["C", 0.5, 1.0, 0.1794], ["C", 0.6667, 0.3333, 0.1794], ["C", 0.8333, 0.6667, 0.1794], ["C", 0.8333, 0.1667, 0.1794], ["Si", 1.0, 0.5, 0.221], ["Si", 0.1667, 0.8333, 0.221], ["Si", 0.0, 0.0, 0.221], ["Si", 0.1667, 0.3333, 0.221], ["Si", 0.3333, 0.6667, 0.221], ["Si", 0.3333, 0.1667, 0.221], ["Si", 0.5, 0.5, 0.221], ["Si", 0.6667, 0.8333, 0.221], ["Si", 0.5, 1.0, 0.221], ["Si", 0.6667, 0.3333, 0.221], ["Si", 0.8333, 0.6667, 0.221], ["Si", 0.8333, 0.1667, 0.221], ["C", 0.1667, 0.6667, 0.2348], ["C", 0.3333, 0.0, 0.2348], ["C", 0.1667, 0.1667, 0.2348], ["C", 0.3333, 0.5, 0.2348], ["C", 0.5, 0.8333, 0.2348], ["C", 0.5, 0.3333, 0.2348], ["C", 0.6667, 0.6667, 0.2348], ["C", 0.8333, 0.0, 0.2348], ["C", 0.6667, 0.1667, 0.2348], ["C", 0.8333, 0.5, 0.2348], ["C", 0.0, 0.8333, 0.2348], ["C", 0.0, 0.3333, 0.2348], ["H", 0.1667, 0.6667, 0.2583], ["H", 0.3333, 0.0, 0.2583], ["H", 0.1667, 0.1667, 0.2583], ["H", 0.3333, 0.5, 0.2583], ["H", 0.5, 0.8333, 0.2583], ["H", 0.5, 0.3333, 0.2583], ["H", 0.6667, 0.6667, 0.2583], ["H", 0.8333, 0.0, 0.2583], ["H", 0.6667, 0.1667, 0.2583], ["H", 0.8333, 0.5, 0.2583], ["H", 0.0, 0.8333, 0.2583], ["H", 0.0, 0.3333, 0.2583], ["O", 0.153, 0.9437, 0.7872], ["O", 0.9986, 0.5098, 0.9651], ["Y", 0.1509, 0.768, 0.8137], ["Y", 0.4791, 0.1552, 0.934], ["Ta", 0.4749, 0.2976, 0.7361], ["Ta", 0.0304, 0.1744, 0.9396], ["O", 0.4022, 0.4079, 0.7549], ["Ta", 0.5751, 0.8236, 0.7831], ["O", 0.095, 0.6033, 0.7807], ["O", 0.2574, 0.4802, 0.7973], ["O", 0.9271, 0.3845, 0.7441], ["Ta", 0.7302, 0.6049, 0.8197], ["O", 0.3287, 0.9796, 0.9059], ["O", 0.2537, 0.3798, 0.8513], ["O", 0.1118, 0.6185, 0.9116], ["O", 0.8159, 0.1608, 0.6357], ["O", 0.6834, 0.9028, 0.8807], ["O", 0.1746, 0.6028, 0.8432], ["O", 0.3203, 0.9702, 0.6878], ["O", 0.0091, 0.0229, 0.9643], ["Y", 0.6937, 0.2506, 0.7994], ["O", 0.3318, 0.1636, 0.9643], ["O", 0.9523, 0.1409, 0.8543], ["O", 0.8407, 0.471, 0.6882], ["O", 0.5223, 0.3578, 0.9125], ["O", 0.4128, 0.744, 0.7557], ["O", 0.0064, 0.3684, 0.6866], ["O", 0.5432, 0.6024, 0.8359], ["O", 0.4385, 0.7672, 0.8146], ["O", 0.3127, 0.1511, 0.6388], ["Ta", 0.1051, 0.0304, 0.7587], ["O", 0.3243, 0.6674, 0.6381], ["O", 0.6467, 0.48, 0.726], ["Ta", 0.647, 0.5028, 0.9362], ["O", 0.8347, 0.6551, 0.9645], ["O", 0.8304, 0.688, 0.6397], ["Ta", 0.1321, 0.2199, 0.8735], ["O", 0.6352, 0.1225, 0.9027], ["O", 0.4906, 0.4953, 0.6393], ["O", 0.2178, 0.2602, 0.6882], ["O", 0.8248, 0.5339, 0.9164], ["O", 0.9224, 0.302, 0.7989], ["O", 0.1154, 0.0943, 0.9098], ["Ta", 0.6573, 0.9856, 0.6659], ["O", 0.6823, 0.8526, 0.6373], ["Y", 0.2743, 0.5617, 0.9228], ["O", 0.6859, 0.348, 0.6389], ["O", 0.8828, 0.1236, 0.9098], ["O", 0.5231, 0.0098, 0.9629], ["O", 0.7356, 0.828, 0.8048], ["O", 0.1825, 0.826, 0.6372], ["O", 0.7015, 0.1168, 0.8363], ["O", 0.1932, 0.488, 0.7359], ["O", 0.4927, 0.8479, 0.6851], ["O", 0.1855, 0.6556, 0.6907], ["Ta", 0.328, 0.5753, 0.8357], ["O", 0.1592, 0.3351, 0.9641], ["O", 0.774, 0.6193, 0.7782], ["Y", 0.2447, 0.4642, 0.6694], ["O", 0.9588, 0.6551, 0.7306], ["O", 0.2036, 0.1029, 0.8593], ["Ta", 0.0047, 0.6598, 0.9404], ["O", 0.2679, 0.1251, 0.733], ["Y", 0.9548, 0.5962, 0.8733], ["Ta", 0.3105, 0.8196, 0.6667], ["O", 0.9219, 0.6355, 0.8251], ["Ta", 0.6184, 0.7094, 0.8757], ["Ta", 0.8465, 0.3293, 0.6618], ["O", 0.7761, 0.6805, 0.8619], ["O", 0.4967, 0.9791, 0.6378], ["Ta", 0.794, 0.6789, 0.7387], ["O", 0.4433, 0.5632, 0.6996], ["O", 0.5142, 0.5052, 0.9649], ["Ta", 0.1648, 0.9517, 0.8896], ["O", 0.1365, 0.8239, 0.8588], ["O", 0.6469, 0.4083, 0.8208], ["O", 0.9867, 0.9928, 0.6346], ["O", 0.1491, 0.3376, 0.9081], ["O", 0.8129, 0.9777, 0.6847], ["O", 0.1439, 0.8132, 0.9644], ["O", 0.6565, 0.3485, 0.9631], ["Y", 0.8708, 0.074, 0.8093], ["O", 0.0677, 0.9528, 0.6855], ["Y", 0.6708, 0.9711, 0.9341], ["Ta", 0.0833, 0.4324, 0.7753], ["O", 0.0574, 0.1537, 0.7776], ["Ta", 0.4061, 0.5755, 0.738], ["Y", 0.6371, 0.4945, 0.6727], ["O", 0.5493, 0.2256, 0.7625], ["Ta", 0.7794, 0.163, 0.8752], ["O", 0.9265, 0.8881, 0.744], ["O", 0.4069, 0.6383, 0.8786], ["O", 0.8745, 0.3581, 0.872], ["O", 0.6172, 0.7056, 0.7514], ["O", 0.7747, 0.7114, 0.6952], ["O", 0.3371, 0.6685, 0.9631], ["Ta", 0.0063, 0.5191, 0.714], ["O", 0.6704, 0.0221, 0.7806], ["O", 0.9844, 0.4735, 0.6351], ["O", 0.6987, 0.1625, 0.6835], ["O", 0.8566, 0.1594, 0.9633], ["Ta", 0.267, 0.1255, 0.6791], ["O", 0.009, 0.8005, 0.9103], ["O", 0.6268, 0.6536, 0.914], ["Ta", 0.8894, 0.8693, 0.6668], ["O", 0.1518, 0.3258, 0.6346], ["O", 0.4703, 0.2649, 0.6937], ["O", 0.6766, 0.8341, 0.9652]]}, "definitions": "The barrier for holes is the channel's valence edge less the insulator's, and that for electrons is the insulator's conduction edge less the channel's. By our own rule, the glass's valence edge passes over one filled level for every 20 anions, which in oxides usually puts it 0.2 to 0.7 eV under the highest, and with nitrogen can put it further. Its conduction edge passes over up to as many empty levels that are spread over fewer than ten atoms.", "run_times": ["r²SCAN and HSE06 on the channel's crystal (8 atoms): 8 s on 16 vCPUs (Intel Xeon).", "melt, quench and vibrations of the glass with PET-MAD, 6 runs (96 atoms): 1,650 to 1,811 s each on 4 vCPUs (AMD EPYC).", "r²SCAN relaxation of the glass in the DFT code, 6 runs (96 atoms): 253 to 549 s each on 16 vCPUs (AMD EPYC, Intel Xeon).", "levels of the glass in the DFT code, once with HSE06 and twice with dielectric-dependent PBE0, 6 runs (96 atoms): 205 to 773 s each on 16 vCPUs (AMD EPYC, Intel Xeon).", "melt and quench of the insulator on the channel with PET-MAD, 10 runs (276 atoms): 785 to 1,964 s each on 16 vCPUs (AMD EPYC, Intel Xeon).", "r²SCAN relaxation of the stack in the DFT code, 10 runs (372 atoms): 167 to 410 s each on 16 vCPUs (AMD EPYC, Intel Xeon)."]}